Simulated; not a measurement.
{"formula": "CuAu4Ga2", "space_group": "R-3m", "property": "optical response and colour of a metal", "method": {"name": "r²SCAN", "program": "dft", "known_error": "In our tests on 21 metals, its reflectance near 633 nm missed the measured one by 4 percentage points in the median, but by 19 to 28 in copper, TiN and AuAl₂, and in an earlier test by 38 in VN."}, "notes": ["The spectrum is that of independent particles, without local fields or spin–orbit coupling. The free electrons' damping isn't calculated, but taken as 0.1 eV. The transitions between bands are smeared by 0.1 eV, and their lifetimes, which would smooth peaks and dips, are left out.", "A reflectance is a flat surface's at normal incidence, and the colour is that of its mirror reflection in daylight. They and ε are means over polarisations. The film is free-standing and has that mean ε, and the sunlight is AM1.5G. The sphere is far smaller than the wavelength, and a value for a range is a mean over photon energy. The dip is the lowest clear local minimum from 390 to 750 nm, and its place is only rough.", "r²SCAN puts the filled d bands of Au too high, so any transitions from them begin too low, in a true metal by some tenths of an eV.", "The lowest plasmon is taken as the first energy at which ε₁ rises through zero with an ε₂ under 2, or under 5 if that zero is sharp."], "structure": {"cell": {"a": 4.378, "c": 21.305}, "sites": [["Cu", "3a", 0, 0, 0], ["Au", "6c", 0, 0, 0.1265], ["Au", "6c", 0, 0, 0.3782], ["Ga", "6c", 0, 0, 0.2484]], "relaxed_in": "r²SCAN", "starting_structure": "a calculated one from the Alexandria database"}, "values": {"unscreened_plasma_energy_of_free_electrons_eV": 7.36, "least_unscreened_plasma_energy_over_polarisations_eV": 6.17, "polarisation_of_plasmon_and_onset": "across c", "lowest_plasmon_eV": null, "interband_onset_eV": null, "reflectance_percent": {"450 nm": 50, "550 nm": 68, "633 nm": 84, "650 nm": 86}, "permittivity_at_633_nm": {"ε1": -15, "ε2": 5.9}, "dip_in_reflectance": {"wavelength_nm": 480, "reflectance_percent": 48}, "interband_ε2": {"0.5 eV": 127, "0.75 eV": 64, "1 eV": 32, "1.25 eV": 16, "1.5 eV": 8.9, "2 eV": 5.2, "3 eV": 12, "5 eV": 5.3}, "plasmonic_quality_−ε1/ε2_at_633_nm": 2.5, "colour_CIELAB": {"L*": 86, "a*": 9, "b*": 17, "C*": 20}, "sunlight_absorbed_by_an_opaque_piece_percent": 21, "daylight_through_a_10_nm_film_percent": 46, "width_of_hyperbolic_range_eV": 0.0, "absorption_of_a_small_sphere_in_water_um2_per_um3": {"400 to 700 nm": 23, "700 to 1350 nm": 1.3}, "mean_interband_ε2_from_800_to_2500_nm": 44}, "ground_state": {"method": "r²SCAN", "program": "dft", "energy_above_hull_meV_per_atom": 44, "magnetic_order": "none"}, "notes_on_the_results": {"notes": ["The free electrons' plasma energy is 7.36 eV (7.9 across c and 6.2 along c). The plasmon is given for light polarised across c, where the crystal conducts best. That polarisation's ε₁ first rises through zero at 7.27 eV, but with an ε₂ of 3.6 that is too damped to count as a plasmon. With such a loss a zero counts only if its width is under a fifth of its energy, and this one's width is more than that energy. That polarisation has no plasmon up to 22 eV.", "Up to 8 eV, the mean ε₂ of the transitions between bands has a local peak of 12 at 3.0 eV. For light polarised across c, the ε₂ of the transitions between bands is already over 1 at 0.3 eV, the lowest energy that is looked at, so no onset is given.", "At 633 nm, depending on the polarisation, it reflects 85% across c and 82% along c, a contrast of 3 points.", "Between 0.5 and 5 eV, a small sphere of it in water absorbs with its most prominent peak at 2.36 eV, where its cross-section for each volume is 38 μm² per μm³ and ε is −4.5 + 6.1i for the polarisation that absorbs most. By 5 eV that cross-section has risen further, to 87. The sphere's plasmon needs ε₁ near −3.5 and a small ε₂.", "From 7.27 eV to 7.38 eV, ε₁ is negative for one polarisation and positive for another. But to count as hyperbolic it has to be larger in size than ε₂ in both, and no such range is 0.05 eV wide. Within that stretch it comes nearest at 7.36 eV, where ε is 0.04 + 3.6i across c and −0.04 + 3.5i along c."]}, "run_times": {"this_property": ["r²SCAN single point with independent-particle optics (7 atoms, 500 k-points, 98 bands, k·p interpolation between the k-points): 52 s on 4 vCPUs (Intel Xeon)."]}}